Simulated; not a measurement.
{"material": "Nb(110) on CoSi(001) (FeSi structure)", "family": "metal films on ceramics with which they would react", "design": {"metal": "Nb(110)", "substrate": "CoSi(001)"}, "interface": "Nb(110) on CoSi(001) (FeSi structure)", "metal_structure": "bcc", "model": "A clean film on a clean face, at 0 K. It is strained to a common cell with at least six of its atoms to a layer, and never to a smaller one or a multiple of that, even where the two lattices match, so it usually meets the face at many different sites. The work of adhesion is the work to part them, or twice the metal's surface energy if that is less. The contact angle follows from it by the Young–Dupré equation.", "method": "r²SCAN+rVV10 with PAW at 450 eV, in the DFT code. The learned potential PET-MAD searched for the face's reconstruction and the film's placing, and DFT relaxed the lowest that it found, with the ceramic's lower half held and the film's outer layers rigid. There is no dipole correction. Each material's crystal and surface energy, and an insulator's band edges, were calculated once beforehand, and aren't among this design's timed runs.", "check_against_measurements": {"summary": "This method failed its check. On 45 pairs that would react, changes in the work of adhesion were 1.3 J/m² from those of liquid drops, mostly read at second hand, where 0.45 was allowed and predicting none gives 0.94. Under half of the large changes had the right sign. The drops' works were divided by 0.78, for temperature. A real drop lies on the products of its reaction, while this film lies on the unreacted crystal. The angle was not scored, and the height and any barrier are unchecked.", "properties": {}}, "work_of_adhesion_J_per_m2": 4.31, "work_to_part_J_per_m2": 4.31, "work_to_part_before_sides_relax_J_per_m2": 4.72, "work_to_part_by_PET_MAD_J_per_m2": 3.74, "given_back_as_sides_relax_J_per_m2": {"film": 0.2, "ceramic": 0.21}, "contact_angle_degrees": 42, "metal_surface_energy_J_per_m2": 2.48, "ceramic_surface_energy_mean_of_both_faces_J_per_m2": 2.4, "first_layer_above_highest_ceramic_atom_angstrom": 1.95, "first_layer_to_nearest_ceramic_atom": {"Nb–Co": {"least_angstrom": 2.36, "mean_angstrom": 2.69, "film_atoms": 12, "film_atoms_near_the_least": 6, "near_means_within_angstrom": 0.35}, "Nb–Si": {"least_angstrom": 2.44, "mean_angstrom": 2.69, "film_atoms": 12, "film_atoms_near_the_least": 9, "near_means_within_angstrom": 0.35}}, "in_the_top_angstrom_of_a_cell_of_the_bare_face": "2 Si and 2 Co", "area_angstrom2": 95.7, "film_principal_strains": [0.0497, -0.0103], "angle_as_laid_between_film_shortest_in_plane_bond_and_face_shortest_repeat_degrees": 7.1, "k_mesh": [3, 3, 1], "crystals": ["CoSi is indexed in P213, with a = 4.376 Å, as DFT relaxed it. It started from the Crystallography Open Database's entry 1010036, which PET-MAD relaxed first."], "structure_relaxed_by_PET_MAD": {"cell_angstrom": [[4.376, 8.751, 0.0], [-8.751, 4.376, 0.0], [0.0, 0.0, 27.348]], "elements": ["Co", "Co", "Co", "Co", "Co", "Si", "Si", "Si", "Si", "Si", "Si", "Si", "Si", "Si", "Si", "Co", "Co", "Co", "Co", "Co", "Co", "Co", "Co", "Co", "Co", "Si", "Si", "Si", "Si", "Si", "Si", "Si", "Si", "Si", "Si", "Co", "Co", "Co", "Co", "Co", "Co", "Co", "Co", "Co", "Co", "Si", "Si", "Si", "Si", "Si", "Si", "Si", "Si", "Si", "Si", "Co", "Co", "Co", "Co", "Co", "Co", "Co", "Co", "Co", "Co", "Si", "Si", "Si", "Si", "Si", "Si", "Si", "Si", "Si", "Si", "Co", "Co", "Co", "Co", "Co", "Nb", "Nb", "Nb", "Nb", "Nb", "Nb", "Nb", "Nb", "Nb", "Nb", "Nb", "Nb", "Nb", "Nb", "Nb", "Nb", "Nb", "Nb", "Nb", "Nb", "Nb", "Nb", "Nb", "Nb", "Nb", "Nb", "Nb", "Nb", "Nb", "Nb", "Nb", "Nb", "Nb", "Nb", "Nb", "Nb", "Nb", "Nb", "Nb", "Nb", "Nb", "Nb", "Nb", "Nb", "Nb", "Nb", "Nb", "Nb"], "positions_angstrom": [[-0.494, 6.984, 5.547], [-4.87, 2.608, 5.547], [-4.87, 6.984, 5.547], [-4.87, 11.359, 5.547], [-0.494, 2.608, 5.547], [-2.69, 6.176, 5.5], [-2.69, 10.552, 5.5], [-7.066, 6.176, 5.5], [1.685, 6.176, 5.5], [-2.69, 1.8, 5.5], [-0.43, 4.792, 6.126], [-0.43, 9.167, 6.126], [-4.805, 4.792, 6.126], [-4.805, 9.167, 6.126], [-0.43, 0.416, 6.126], [-2.654, 8.328, 6.346], [-7.03, 3.952, 6.346], [1.721, 3.952, 6.346], [1.721, 8.328, 6.346], [-2.654, 3.952, 6.346], [-1.749, 6.091, 7.622], [-1.749, 10.467, 7.622], [-6.125, 6.091, 7.622], [2.627, 6.091, 7.622], [-1.749, 1.715, 7.622], [-3.975, 6.967, 7.635], [-3.975, 11.342, 7.635], [0.401, 2.591, 7.635], [0.401, 6.967, 7.635], [-3.975, 2.591, 7.635], [-1.778, 8.342, 8.458], [-6.154, 3.966, 8.458], [-6.154, 8.342, 8.458], [2.598, 8.342, 8.458], [-1.778, 3.966, 8.458], [-3.92, 4.831, 8.503], [-3.92, 9.207, 8.503], [-8.296, 4.831, 8.503], [0.456, 4.831, 8.503], [0.456, 9.207, 8.503], [-0.466, 7.006, 9.769], [-4.822, 2.643, 9.75], [-4.852, 7.031, 9.762], [-4.854, 11.418, 9.765], [-0.474, 2.654, 9.783], [-2.605, 6.131, 9.86], [-2.603, 10.508, 9.785], [-6.996, 6.166, 9.861], [1.753, 6.152, 9.86], [-2.587, 1.751, 9.883], [-0.411, 4.778, 10.682], [-0.386, 9.098, 10.638], [-4.805, 4.804, 10.606], [-4.798, 9.159, 10.608], [-0.396, 0.443, 10.676], [-2.677, 8.237, 10.68], [-7.015, 3.906, 10.611], [1.705, 3.9, 10.718], [1.732, 8.27, 10.756], [-2.648, 3.895, 10.704], [-1.71, 6.101, 12.011], [-1.704, 10.402, 11.825], [-6.062, 6.145, 11.988], [2.69, 6.139, 11.961], [-1.675, 1.722, 12.091], [-3.935, 6.976, 12.302], [-3.938, 11.409, 11.987], [0.475, 2.623, 12.383], [0.485, 6.998, 12.323], [-3.939, 2.526, 12.094], [-1.806, 8.316, 12.81], [-6.078, 3.736, 12.66], [-5.985, 8.399, 12.777], [2.754, 8.297, 12.904], [-1.804, 3.989, 12.871], [-4.037, 4.705, 12.77], [-3.845, 9.337, 12.724], [-8.111, 4.784, 12.838], [0.483, 4.827, 12.916], [0.422, 9.194, 12.913], [-0.82, 6.998, 14.786], [1.174, 11.489, 14.782], [-1.378, 10.114, 14.719], [-3.864, 8.431, 14.928], [1.033, 14.373, 14.87], [-1.743, 13.06, 15.053], [-4.313, 11.449, 14.712], [-6.699, 10.037, 14.821], [-2.266, 15.76, 14.821], [-4.799, 14.344, 14.903], [1.48, 8.569, 15.113], [3.818, 12.857, 15.129], [0.488, 6.329, 17.216], [2.614, 10.716, 17.225], [0.024, 9.303, 17.222], [-2.409, 7.802, 17.183], [2.278, 13.644, 17.26], [-0.258, 12.194, 17.2], [-2.829, 10.71, 17.141], [-5.363, 9.26, 17.191], [-0.618, 15.112, 17.186], [-3.23, 13.634, 17.233], [-5.712, 12.146, 17.21], [-3.501, 16.532, 17.26], [-0.998, 7.072, 19.517], [1.19, 11.448, 19.517], [-1.363, 9.99, 19.517], [-3.915, 8.531, 19.517], [0.825, 14.365, 19.517], [-1.728, 12.907, 19.517], [-4.28, 11.448, 19.517], [-6.832, 9.99, 19.517], [-2.092, 15.824, 19.517], [-4.645, 14.365, 19.517], [1.554, 8.531, 19.517], [3.742, 12.907, 19.517], [0.46, 6.343, 21.848], [2.648, 10.719, 21.848], [0.096, 9.26, 21.848], [-2.457, 7.802, 21.848], [2.284, 13.636, 21.848], [-0.269, 12.178, 21.848], [-2.822, 10.719, 21.848], [-5.374, 9.26, 21.848], [-0.634, 15.095, 21.848], [-3.186, 13.636, 21.848], [-5.739, 12.178, 21.848], [-3.551, 16.553, 21.848]]}, "structure_relaxed_by_DFT": {"cell_angstrom": [[4.376, 8.751, 0.0], [-8.751, 4.376, 0.0], [0.0, 0.0, 27.348]], "elements": ["Co", "Co", "Co", "Co", "Co", "Si", "Si", "Si", "Si", "Si", "Si", "Si", "Si", "Si", "Si", "Co", "Co", "Co", "Co", "Co", "Co", "Co", "Co", "Co", "Co", "Si", "Si", "Si", "Si", "Si", "Si", "Si", "Si", "Si", "Si", "Co", "Co", "Co", "Co", "Co", "Co", "Co", "Co", "Co", "Co", "Si", "Si", "Si", "Si", "Si", "Si", "Si", "Si", "Si", "Si", "Co", "Co", "Co", "Co", "Co", "Co", "Co", "Co", "Co", "Co", "Si", "Si", "Si", "Si", "Si", "Si", "Si", "Si", "Si", "Si", "Co", "Co", "Co", "Co", "Co", "Nb", "Nb", "Nb", "Nb", "Nb", "Nb", "Nb", "Nb", "Nb", "Nb", "Nb", "Nb", "Nb", "Nb", "Nb", "Nb", "Nb", "Nb", "Nb", "Nb", "Nb", "Nb", "Nb", "Nb", "Nb", "Nb", "Nb", "Nb", "Nb", "Nb", "Nb", "Nb", "Nb", "Nb", "Nb", "Nb", "Nb", "Nb", "Nb", "Nb", "Nb", "Nb", "Nb", "Nb", "Nb", "Nb", "Nb", "Nb"], "positions_angstrom": [[-0.494, 6.984, 5.547], [-4.87, 2.608, 5.547], [-4.87, 6.984, 5.547], [-4.87, 11.359, 5.547], [-0.494, 2.608, 5.547], [-2.69, 6.176, 5.5], [-2.69, 10.552, 5.5], [-7.066, 6.176, 5.5], [1.685, 6.176, 5.5], [-2.69, 1.8, 5.5], [-0.43, 4.792, 6.126], [-0.43, 9.167, 6.126], [-4.805, 4.792, 6.126], [-4.805, 9.167, 6.126], [-0.43, 0.416, 6.126], [-2.654, 8.328, 6.346], [-7.03, 3.952, 6.346], [1.721, 3.952, 6.346], [1.721, 8.328, 6.346], [-2.654, 3.952, 6.346], [-1.749, 6.091, 7.622], [-1.749, 10.467, 7.622], [-6.125, 6.091, 7.622], [2.627, 6.091, 7.622], [-1.749, 1.715, 7.622], [-3.975, 6.967, 7.635], [-3.975, 11.342, 7.635], [0.401, 2.591, 7.635], [0.401, 6.967, 7.635], [-3.975, 2.591, 7.635], [-1.778, 8.342, 8.458], [-6.154, 3.966, 8.458], [-6.154, 8.342, 8.458], [2.598, 8.342, 8.458], [-1.778, 3.966, 8.458], [-3.92, 4.831, 8.503], [-3.92, 9.207, 8.503], [-8.296, 4.831, 8.503], [0.456, 4.831, 8.503], [0.456, 9.207, 8.503], [-0.461, 7.0, 9.793], [-4.817, 2.635, 9.771], [-4.841, 7.025, 9.787], [-4.856, 11.413, 9.777], [-0.467, 2.65, 9.806], [-2.605, 6.136, 9.868], [-2.608, 10.512, 9.796], [-6.996, 6.172, 9.869], [1.749, 6.154, 9.87], [-2.588, 1.754, 9.882], [-0.412, 4.787, 10.68], [-0.387, 9.099, 10.642], [-4.806, 4.803, 10.597], [-4.799, 9.162, 10.609], [-0.398, 0.437, 10.669], [-2.674, 8.251, 10.681], [-7.017, 3.922, 10.603], [1.712, 3.91, 10.724], [1.736, 8.276, 10.752], [-2.646, 3.912, 10.692], [-1.727, 6.079, 12.044], [-1.706, 10.393, 11.843], [-6.064, 6.14, 12.004], [2.688, 6.128, 11.981], [-1.679, 1.702, 12.081], [-3.939, 6.98, 12.259], [-3.938, 11.414, 11.981], [0.454, 2.619, 12.339], [0.485, 6.999, 12.323], [-3.943, 2.528, 12.086], [-1.809, 8.308, 12.805], [-6.064, 3.729, 12.63], [-5.983, 8.38, 12.783], [2.764, 8.293, 12.878], [-1.811, 3.939, 12.839], [-4.021, 4.709, 12.762], [-3.848, 9.346, 12.748], [-8.098, 4.794, 12.847], [0.474, 4.824, 12.908], [0.415, 9.208, 12.913], [-0.834, 7.027, 14.802], [1.141, 11.491, 14.779], [-1.403, 10.107, 14.722], [-3.952, 8.404, 14.909], [0.949, 14.367, 14.852], [-1.801, 13.049, 15.002], [-4.284, 11.438, 14.69], [-6.706, 10.044, 14.795], [-2.32, 15.754, 14.818], [-4.822, 14.361, 14.877], [1.497, 8.554, 15.072], [3.779, 12.902, 15.075], [0.481, 6.344, 17.165], [2.605, 10.748, 17.177], [0.048, 9.309, 17.171], [-2.418, 7.812, 17.151], [2.265, 13.672, 17.207], [-0.283, 12.193, 17.137], [-2.834, 10.711, 17.094], [-5.378, 9.26, 17.16], [-0.64, 15.113, 17.14], [-3.233, 13.635, 17.192], [-5.715, 12.156, 17.152], [-3.533, 16.54, 17.203], [-1.003, 7.08, 19.405], [1.185, 11.455, 19.405], [-1.367, 9.997, 19.405], [-3.92, 8.538, 19.405], [0.82, 14.372, 19.405], [-1.732, 12.914, 19.405], [-4.285, 11.455, 19.405], [-6.837, 9.997, 19.405], [-2.097, 15.831, 19.405], [-4.649, 14.372, 19.405], [1.55, 8.538, 19.405], [3.738, 12.914, 19.405], [0.456, 6.35, 21.735], [2.644, 10.726, 21.735], [0.091, 9.268, 21.735], [-2.461, 7.809, 21.735], [2.279, 13.643, 21.735], [-0.274, 12.185, 21.735], [-2.826, 10.726, 21.735], [-5.378, 9.268, 21.735], [-0.638, 15.102, 21.735], [-3.191, 13.643, 21.735], [-5.743, 12.185, 21.735], [-3.555, 16.56, 21.735]]}, "notes_on_the_results": {"warnings": ["By PET-MAD's energies of known phases, these two would react, by 0.35 eV an atom. This is their contact before any new phase has grown."]}, "run_times": ["search of a film's placings with PET-MAD (128 atoms): 105 s on 16 vCPUs (AMD EPYC).", "r²SCAN+rVV10 relaxation of a slab, 5 runs (48 to 128 atoms): 55 to 371 s each on 16 vCPUs (AMD EPYC, Intel Xeon)."]}